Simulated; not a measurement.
{"formula": "BaNd2ZnO5", "space_group": "I4/mcm", "property": "elastic stiffness", "method": {"name": "r²SCAN, from the stresses under strains of about 1% with the atoms relaxed, at 0 K", "program": "our DFT code", "known_error": "In our tests of r²SCAN on semiconductors and insulators without moments, the bulk modulus was typically 6% from the measured one (167 crystals), and the shear modulus 4%, mostly too high (57)."}, "notes": ["The constants are the independent ones, in Voigt's notation, with x along a and y in the plane of a and b.", "The first three moduli are a polycrystal's, as Hill's means of Reuss's and Voigt's bounds, and they give the sound speeds and the Debye temperature. The hydrostatic bulk modulus is a single crystal's, in the limit of zero pressure. The minimum conductivity is Cahill's estimate of what vibrations alone would carry in the same solid fully disordered, at high temperature, and isn't the crystal's.", "An elastically stable crystal can still have unstable vibrations.", "With 4f held in the core, any softening from those electrons' order or their response to a strain is left out. In our tests on 19 such crystals of trivalent lanthanides, eight of them elements, the bulk modulus was typically 4% from the measured one.", "The remaining notes are on the crystal's structure and ground state.", "Nd is calculated as trivalent, with its 4f electrons held in the core, so their moment and levels are left out. Its PAW file is pslibrary's, regenerated with an added f projector that was set by agreement with VASP.", "The gap in r²SCAN is usually too narrow, but the 4f levels that are left out, above all Pr's and Tb's, can really lie inside a wide gap, and make the real one narrower still."], "values": {"bulk_modulus_GPa": 129, "shear_modulus_GPa": 68.8, "young_modulus_GPa": 175, "poisson_ratio": 0.27, "elastically_stable": true, "elastic_constants_GPa": {"C11": 211, "C12": 95.1, "C13": 76.8, "C33": 237, "C44": 68.4, "C66": 71.8}, "density_g_per_cm3": 7.16, "hydrostatic_bulk_modulus_GPa": 129, "bulk_modulus_bounds_GPa": [129, 129], "shear_modulus_bounds_GPa": [68.5, 69.1], "universal_anisotropy_index": 0.05, "bulk_over_shear_modulus": 1.87, "young_moduli_along_x_y_z_GPa": [160, 160, 199], "linear_compressibilities_along_x_y_z_per_TPa": [2.63, 2.63, 2.51], "longitudinal_sound_speed_km_per_s": 5.55, "transverse_sound_speed_km_per_s": 3.1, "mean_sound_speed_km_per_s": 3.45, "debye_temperature_K": 419, "minimum_lattice_thermal_conductivity_W_per_m_K": 1.1}, "structure": {"cell": {"a": 6.771, "c": 11.561}, "sites": [["Ba", "4a", 0, 0, 0.25], ["Nd", "8h", 0.1726, 0.6726, 0], ["Zn", "4b", 0, 0.5, 0.25], ["O", "4c", 0, 0, 0], ["O", "16l", 0.1442, 0.6442, 0.3687]], "relaxed_in": "r²SCAN", "starting_structure": "a measured one from the Crystallography Open Database"}, "ground_state": {"method": "r²SCAN", "program": "our DFT code", "energy_above_hull_meV_per_atom": 0, "magnetic_order_without_4f_moments": "none"}, "run_times": {"this_property": ["Our DFT code, r²SCAN relaxation in a fixed cell for the elastic constants, 5 runs (18 atoms, 75 k-points): from 9 s (1 step) to 50 s (5 steps) on 4 vCPUs, summing to 2.1 min."]}}